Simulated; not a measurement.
{"formula": "Sr2FeO3F", "space_group": "P4/nmm", "property": "shifts of the vibrations at Γ with pressure", "method": {"name": "harmonic modes at Γ, from force constants by displacements in r²SCAN+U, in cells with 2% less and more volume, with the shape and atoms relaxed, in the same magnetic order", "program": "The DFT code, with our own scripts for the modes and their slopes", "known_error": "We haven't tested a magnet's slopes against measurement, but in 14 insulators without moments, half of 62 measured slopes, all under 10 cm⁻¹ per GPa, were met within 0.4."}, "notes": ["A Grüneisen parameter is −d ln ν/d ln V, and a slope is that times the frequency over the bulk modulus, both at zero pressure and 0 K.", "In our tests, two codes' Grüneisen parameters differed by up to 0.15 for lines above 170 cm⁻¹, and mostly by up to 0.4 for those from 90 to 150, and none under 90 was compared. For a line near 90 cm⁻¹ that pressure softens fast, they were −5.9 and −4.4.", "Polar modes are taken at their transverse frequencies.", "The magnetic order lowers the symmetry, and so splits some lines. Their means are given.", "The remaining notes are on the crystal's structure and ground state.", "In our tests on oxides, the gap in r²SCAN with a U missed measured ones by 0.5 eV on average, and was about as often too wide as too narrow.", "r²SCAN+U can choose the wrong magnetic order, or give one to a crystal that really has none."], "caution": "Some of these results are doubtful; see the notes after them.", "values": {"highest_mode_slope_cm-1_per_GPa": 5.0, "highest_mode_gruneisen_parameter": 0.87, "least_gruneisen_parameter_of_modes_from_50_cm-1": 0.63, "modes": [{"frequency_cm-1": 56, "symmetry": "Eg", "allowed_in": "Raman", "gruneisen_parameter": 1.9, "slope_cm-1_per_GPa": 0.9, "kinetic_energy_and_motion": "Sr 68%, Fe 18%"}, {"frequency_cm-1": 87, "symmetry": "Eu", "allowed_in": "infrared", "gruneisen_parameter": 7.6, "slope_cm-1_per_GPa": 6.0, "kinetic_energy_and_motion": "F 83%, Sr 17%"}, {"frequency_cm-1": 98, "symmetry": "Eu", "allowed_in": "infrared", "gruneisen_parameter": 1.8, "slope_cm-1_per_GPa": 1.6, "kinetic_energy_and_motion": "Sr 90%"}, {"frequency_cm-1": 107, "symmetry": "Eg", "allowed_in": "Raman", "gruneisen_parameter": 2.9, "slope_cm-1_per_GPa": 2.8, "kinetic_energy_and_motion": "Sr 93%"}, {"frequency_cm-1": 138, "symmetry": "A1g", "allowed_in": "Raman", "gruneisen_parameter": 2.3, "slope_cm-1_per_GPa": 2.9, "kinetic_energy_and_motion": "Sr 46%, Fe 33%, O 22%"}, {"frequency_cm-1": 143, "symmetry": "Eg", "allowed_in": "Raman", "gruneisen_parameter": 2.5, "slope_cm-1_per_GPa": 3.3, "kinetic_energy_and_motion": "F 75%"}, {"frequency_cm-1": 144, "symmetry": "A2u", "allowed_in": "infrared", "gruneisen_parameter": 1.6, "slope_cm-1_per_GPa": 2.1, "kinetic_energy_and_motion": "Sr 73%, F 22%"}, {"frequency_cm-1": 169, "symmetry": "Eu", "allowed_in": "infrared", "gruneisen_parameter": 2.0, "slope_cm-1_per_GPa": 3.0, "kinetic_energy_and_motion": "O 46%, Sr 28%, Fe 24%"}, {"frequency_cm-1": 183, "symmetry": "Eg", "allowed_in": "Raman", "gruneisen_parameter": 1.5, "slope_cm-1_per_GPa": 2.5, "kinetic_energy_and_motion": "Fe 30%, O 29%, Sr 21%"}, {"frequency_cm-1": 186, "symmetry": "A1g", "allowed_in": "Raman", "gruneisen_parameter": 1.36, "slope_cm-1_per_GPa": 2.3, "kinetic_energy_and_motion": "Sr 80%, Fe 18%"}, {"frequency_cm-1": 206, "symmetry": "A2u", "allowed_in": "infrared", "gruneisen_parameter": 2.11, "slope_cm-1_per_GPa": 4.0, "kinetic_energy_and_motion": "Fe 43%, Sr 38%, O 19%"}, {"frequency_cm-1": 227, "symmetry": "A1g", "allowed_in": "Raman", "gruneisen_parameter": 1.77, "slope_cm-1_per_GPa": 3.7, "kinetic_energy_and_motion": "Sr 66%, Fe 26%"}, {"frequency_cm-1": 231, "symmetry": "Eu", "allowed_in": "infrared", "gruneisen_parameter": 0.72, "slope_cm-1_per_GPa": 1.5, "kinetic_energy_and_motion": "O 67%, Fe 28%"}, {"frequency_cm-1": 253, "symmetry": "Eg", "allowed_in": "Raman", "gruneisen_parameter": 0.68, "slope_cm-1_per_GPa": 1.6, "kinetic_energy_and_motion": "O 80%, Fe 16%"}, {"frequency_cm-1": 258, "symmetry": "B1g", "allowed_in": "Raman", "gruneisen_parameter": 1.14, "slope_cm-1_per_GPa": 2.7, "kinetic_energy_and_motion": "O 100%"}, {"frequency_cm-1": 258, "symmetry": "B2u", "allowed_in": "neither Raman nor infrared", "gruneisen_parameter": 1.15, "slope_cm-1_per_GPa": 2.7, "kinetic_energy_and_motion": "O 100%"}, {"frequency_cm-1": 276, "symmetry": "A1g", "allowed_in": "Raman", "gruneisen_parameter": 2.1, "slope_cm-1_per_GPa": 5.3, "kinetic_energy_and_motion": "F 96%"}, {"frequency_cm-1": 284, "symmetry": "A2u", "allowed_in": "infrared", "gruneisen_parameter": 2.26, "slope_cm-1_per_GPa": 5.9, "kinetic_energy_and_motion": "F 58%, Sr 27%"}, {"frequency_cm-1": 326, "symmetry": "Eu", "allowed_in": "infrared", "gruneisen_parameter": 1.57, "slope_cm-1_per_GPa": 4.7, "kinetic_energy_and_motion": "O 76%, Fe 22%"}, {"frequency_cm-1": 326, "symmetry": "Eg", "allowed_in": "Raman", "gruneisen_parameter": 1.57, "slope_cm-1_per_GPa": 4.7, "kinetic_energy_and_motion": "O 76%, Fe 22%"}, {"frequency_cm-1": 428, "symmetry": "A2u", "allowed_in": "infrared", "gruneisen_parameter": 0.63, "slope_cm-1_per_GPa": 2.5, "kinetic_energy_and_motion": "O 71%, Fe 18%"}, {"frequency_cm-1": 467, "symmetry": "A1g", "allowed_in": "Raman", "gruneisen_parameter": 0.74, "slope_cm-1_per_GPa": 3.2, "kinetic_energy_and_motion": "O 86%"}, {"frequency_cm-1": 583, "symmetry": "Eu", "allowed_in": "infrared", "gruneisen_parameter": 1.93, "slope_cm-1_per_GPa": 10.3, "kinetic_energy_and_motion": "O 94%; stretches Fe–O"}, {"frequency_cm-1": 583, "symmetry": "Eg", "allowed_in": "Raman", "gruneisen_parameter": 1.93, "slope_cm-1_per_GPa": 10.3, "kinetic_energy_and_motion": "O 94%; stretches Fe–O"}, {"frequency_cm-1": 625, "symmetry": "A1g", "allowed_in": "Raman", "gruneisen_parameter": 0.71, "slope_cm-1_per_GPa": 4.0, "kinetic_energy_and_motion": "O 85%; stretches Fe–O"}, {"frequency_cm-1": 625, "symmetry": "A2u", "allowed_in": "infrared", "gruneisen_parameter": 0.87, "slope_cm-1_per_GPa": 5.0, "kinetic_energy_and_motion": "O 88%; stretches Fe–O"}], "bulk_modulus_GPa": 109, "percent_change_of_axes_for_1_percent_of_volume": {"a": 0.32, "c": 0.37}}, "structure": {"origin_choice": 2, "cell": {"a": 3.865, "c": 13.154}, "sites": [["Sr", "2c", 0.25, 0.25, 0.1045], ["Sr", "2c", 0.25, 0.25, 0.3771], ["Fe", "2c", 0.25, 0.25, 0.7719], ["O", "2c", 0.25, 0.25, 0.9174], ["O", "4f", 0.75, 0.25, 0.2544], ["F", "2c", 0.25, 0.25, 0.5658]], "relaxed_in": "r²SCAN+U (U = 2.5 eV on Fe)", "starting_structure": "a measured one from the Crystallography Open Database"}, "ground_state": {"method": "r²SCAN+U", "program": "dft", "energy_above_hull_meV_per_atom": 3, "magnetic_order": "antiferromagnetic"}, "notes_on_the_results": {"notes": ["Those differ slightly, which adds to the error of any difference between the runs, and can by itself fail a check.", "Its harmonic spectrum, by frozen waves, leaves it unsettled whether any mode is imaginary. The lowest came out at 9i cm⁻¹ at M."]}, "run_times": {"this_property": ["r²SCAN+U relaxation in a fixed cell, 6 runs (28 atoms, 100 k-points, spin-polarised): from 19 s (1 step) to 48 s (5 steps) on 16 vCPUs (AMD EPYC), summing to 3.2 min.", "r²SCAN+U finite-difference Γ-point phonons with their ground state, 2 runs (28 atoms, 36 k-points, spin-polarised): 3.1 to 6.5 min each on 16 vCPUs (AMD EPYC).", "r²SCAN+U finite-difference Γ-point phonons with their ground state (28 atoms, 36 k-points, spin-polarised): 18 min on 16 vCPUs (AMD EPYC).", "Together these used 8.2 vCPU-hours."]}}